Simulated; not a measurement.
{"formula": "Lu2O3", "space_group": "Ia-3", "property": "point defect", "of": {"defect": "O vacancy"}, "method": {"name": "HSE06 supercell at one k-point, with the atoms relaxed from where r²SCAN left them after a search in PBEsol, and corrected for its size, with r²SCAN's changes of energy in a larger supercell of 160 atoms", "program": "VASP 6.6.1, with our DFT code for the band gap and the permittivities, and pydefect 0.10.1 for the correction", "known_error": "Seven anion vacancies' levels were 0.5 eV from measured ones on average; those tests had no larger supercell and no relaxation in the hybrid."}, "notes": ["Charges from +2 to −2 were calculated, in a supercell of 80 atoms whose images lie 10.4 Å apart. There, at one mean-value k-point, away from Γ, VASP relaxed ten defect structures with PBEsol, and then, with r²SCAN, the best at each charge that the defect held. A relaxation stops, often at its first step in the second functional, once it is predicted to gain under 4 meV more in the first or 8 meV in the second, and that gain is counted. One that runs out of steps may have up to 50 meV left. The size correction (after Kumagai and Oba) uses a static permittivity of 12.6.", "The remaining notes are on the crystal's structure and ground state.", "The gap in r²SCAN is typically 20 to 30% too narrow, by our tests."], "caution": "Some of these results are doubtful; see the notes after them.", "structure": {"cell": {"a": 10.359}, "sites": [["Lu", "8a", 0, 0, 0], ["Lu", "24d", 0.2831, 0, 0.25], ["O", "48e", 0.0975, 0.1417, 0.6299]], "relaxed_in": "r²SCAN", "starting_structure": "a calculated one from the Materials Project"}, "values": {"host_band_gap_eV": 5.36, "stable_charges": [2, 1, 0], "transition_levels": [{"charges": "+2/+1", "above_valence_band_eV": 2.8, "below_conduction_band_eV": 2.56}, {"charges": "+1/0", "above_valence_band_eV": 3.85, "below_conduction_band_eV": 1.51}], "capture_of_a_carrier": {"charge_before": 1, "captures": "hole", "zero_phonon_line_eV": 2.8, "relaxation_energy_eV": 1.0, "mean_phonon_energy_meV": 47, "huang_rhys_factor": 21.5, "classical_barrier_to_nonradiative_capture_eV": 0.8, "emission_peak_if_radiative_eV": 1.8, "emission_width_at_300_K_eV": 0.6}}, "ground_state": {"method": "r²SCAN", "program": "our DFT code", "energy_above_hull_meV_per_atom": 0, "magnetic_order": "none"}, "notes_on_the_results": {"notes": ["VASP then relaxed the perfect cell and five of the defect's structures in HSE06, on the same lattice. The perfect cell's atoms hardly moved. The valence-band top is the perfect cell's highest level, moved by r²SCAN's step from its k-point to the true top, and the gap of 5.4 eV is HSE06's by our DFT code.", "With r²SCAN, VASP also relaxed the states that are stable or nearly so in a larger supercell, of 160 atoms whose images lie 14.6 Å apart, and corrected them likewise. That changed their energies by +0.04 eV at +2, +0.01 eV at +1, +0.01 eV at 0 and +0.03 eV at −1. HSE06 wasn't run in that cell, and its energies at those charges are given the same changes.", "As the Fermi level rises through the gap, the defect's charge goes from +2 to +1, then 0. (+2/+1) lies 2.80 eV above the valence-band top and 2.56 eV below the conduction-band bottom. (+1/0) lies 3.85 eV above the valence-band top and 1.51 eV below the conduction-band bottom. No negative state was found to be stable in the gap (though the crossing (0/−1) lies only 0.03 eV inside the conduction band).", "Counting from the valence-band top, the study from r²SCAN's energies, in the same gap, has (+2/+1) at 2.79 eV; (+1/0) at 3.86 eV; (0/−1) at 5.29 eV.", "At a charge of +2, its 4 nearest Lu (at first 2.19 to 2.29 Å away) move about 0.2 Å outwards. At a charge of +1, with one unpaired electron and 65% of the atoms' spin on four Lu, its 4 nearest Lu (at first 2.19 to 2.29 Å away) move about 0.1 Å outwards. At a charge of 0, its 4 nearest Lu (at first 2.19 to 2.29 Å away) move by under 0.05 Å on average.", "The defect's own relaxation in HSE06 gained 0.01 eV at +2, 0.02 eV at +1, 0.01 eV at 0, 0.01 eV at −1 and 0.02 eV at −2.", "At a charge of +1 the defect can capture a hole from the valence-band top, which frees 2.80 eV. The atoms then move, by 3.5 amu^½ Å in mass-weighted distance, and give 1.00 eV to phonons, so the emission peaks at 1.80 eV. Of that relaxation, 0.33 eV is the correction for the cell's size, mostly for the ions' polarisation beyond it. The motion and its forces are only those within the cell. By the forces that set off that motion, the phonons' mean energy is 47 meV, and so the Huang–Rhys factor is 21. That makes the band 0.51 eV wide at half its height in the cold, and 0.60 eV at 300 K. The two states' parabolas cross 0.80 eV up, which is the classical barrier to capture without light. Any error in HSE06's gap passes into these energies. Stiff modes rule the phonons' mean energy, so the Huang–Rhys factor is a lower bound. In our one test, HSE06 put the emission of C in GaN 0.6 eV too low.", "HSE06 often makes so wide a gap too narrow, by a few tenths of an eV or, in the widest, by over 2 eV, so levels may lie further from one edge or both than is given, and one just inside the true gap may be missed.", "The remaining notes are on the crystal's structure and ground state.", "Only estimates put some other structures of this formula higher, so one may still be lower. They rest partly on a stored DFT result in our DFT code's r²SCAN+rVV10, shifted by a fit to the scale of our DFT code's r²SCAN, and partly on a structure that a learned potential relaxed, and DFT didn't."]}, "run_times": {"this_property": ["Our DFT code, r²SCAN single point (40 atoms, 3×3×3 k-mesh): 17 s on 4 vCPUs (AMD EPYC).", "Our DFT code, HSE06 single point with band energies (40 atoms, 3×3×3 k-mesh, bands at 3 k-points): 3.6 min on 32 vCPUs (AMD EPYC).", "Our DFT code, r²SCAN single point with band energies (40 atoms, 32 k-points, bands at 4 k-points): 18 s on 4 vCPUs (AMD EPYC).", "Our DFT code, r²SCAN DFPT Γ-point phonons, permittivity and Born charges with their ground state (40 atoms, 3×3×3 k-mesh, further k-points of its own for the field's response): 3.4 min on 16 vCPUs (AMD EPYC).", "pydefect, finite-size charge corrections, 21 runs: 2 to 3 s each on 4 vCPUs, summing to 57 s.", "Its runs, timed or not, include those on the perfect crystal, and the semilocal search for the defect's structures."]}}